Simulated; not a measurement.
{"formula": "Mg4Ta2O9", "space_group": "P-3c1", "property": "point defect", "of": {"defect": "Ta vacancy"}, "method": {"name": "r²SCAN supercell at one k-point, searched from several starting structures in PBEsol, corrected for its size, and set against HSE06's band edges", "program": "VASP 6.6.1, with our DFT code for the band edges and the permittivity, and pydefect 0.10.1 for the correction"}, "notes": ["Charges from +3 to −5 were calculated, in a supercell of 120 atoms whose images lie 10.3 Å apart. There, at one mean-value k-point, away from Γ, VASP relaxed 71 defect structures with PBEsol, and then, with r²SCAN, the best at each charge that the defect held. A relaxation stops, often at its first step in the second functional, once it is predicted to gain under 4 meV more in the first or 8 meV in the second, and that gain is counted. One that runs out of steps may have up to 50 meV left. The size correction (after Kumagai and Oba) uses a static permittivity of 11.4 to 12.9 by axis.", "The band edges are HSE06's, by our DFT code, 6.0 eV apart. Aligned by the mean electrostatic potential, HSE06's valence-band top lies 0.79 eV below r²SCAN's, and its conduction-band bottom 0.33 eV above r²SCAN's, whose gap is 4.83 eV with the supercell's settings. These values leave out spin–orbit coupling, which narrows the ground state's gap by 0.06 eV. Unless it is said below, a deep level stays put while those edges move, so its depth changes by that edge's shift.", "Each charge's spin was chosen at a k-point that splits degenerate levels, and in PBEsol unless another came close there, so a higher one may be the true one. Only the nearest neighbours are listed, so longer bonds may be left out.", "The remaining notes are on the crystal's structure and ground state.", "In a wide-gap oxide of Ti, V, Nb, Ta, Mo or W, the gap in r²SCAN is typically 0 to 15% below the measured edge of absorption, by our tests."], "caution": "Some of these results are doubtful; see the notes after them.", "structure": {"cell": {"a": 5.156, "c": 14.03}, "sites": [["Mg", "4d", "1/3", "2/3", 0.0162], ["Mg", "4d", "1/3", "2/3", 0.3094], ["Ta", "4c", 0, 0, 0.1426], ["O", "6f", 0.2885, 0, 0.25], ["O", "12g", 0.0287, 0.3467, 0.9153]], "relaxed_in": "r²SCAN", "starting_structure": "a measured one from the Crystallography Open Database"}, "values": {"stable_charges": null, "transition_levels": null, "formation_energy_with_fermi_level_at_valence_band_top_eV": null, "formation_energy_with_fermi_level_in_mid_gap_eV": null}, "ground_state": {"method": "r²SCAN", "program": "our DFT code", "energy_above_hull_meV_per_atom": 0, "magnetic_order": "none"}, "notes_on_the_results": {"notes": ["The defect's levels aren't settled, since at a charge of +3, +1, −1 and −2 a run didn't finish or didn't settle.", "The study goes on without counting those runs of the defect, so none of the numbers below is settled. As the Fermi level rises through the gap, the defect's charge goes from +2 to +1, then 0, then −1, then −2, then −3, then −4, then −5. (+2/+1) lies 1.12 eV above the valence-band top and 4.83 eV below the conduction-band bottom. (+1/0) lies 1.82 eV above the valence-band top and 4.13 eV below the conduction-band bottom. (0/−1) lies 2.28 eV above the valence-band top and 3.67 eV below the conduction-band bottom. (−1/−2) lies 3.16 eV above the valence-band top and 2.79 eV below the conduction-band bottom. (−2/−3) lies 3.18 eV above the valence-band top and 2.78 eV below the conduction-band bottom. (−3/−4) lies 3.88 eV above the valence-band top and 2.07 eV below the conduction-band bottom. (−4/−5) lies 4.26 eV above the valence-band top and 1.69 eV below the conduction-band bottom.", "At a charge of −5, its 6 nearest O (at first 1.90 to 2.12 Å away) move about 0.3 Å outwards. At a charge of −4, with one unpaired electron and 88% of the atoms' spin on three O, its 6 nearest O (at first 1.90 to 2.12 Å away) move about 0.3 Å outwards. At a charge of −3, with two unpaired electrons and 88% of the atoms' spin on three O, its 6 nearest O (at first 1.90 to 2.12 Å away) move about 0.25 Å outwards. At a charge of −2, with three unpaired electrons and 84% of the atoms' spin on three O, its 6 nearest O (at first 1.90 to 2.12 Å away) move about 0.25 Å outwards. At a charge of −1, one O atom nearby moves 1.9 Å, into the empty site, and then has 2 O at 1.50 Å.", "Formation energy, not settled: 6.72 eV with the Fermi level in mid-gap (4.46 eV at the valence-band top and −5.59 eV at the conduction-band bottom), under the conditions of growth that favour the defect most, with a chemical potential, counted from the element at 0 K, of −8.59 eV for Ta, in equilibrium with O₂ gas at 1000 K and 1 bar and solid MgO from the Materials Project. Under the conditions that favour it least, it costs 8.59 eV more. Where the energy is below zero, the defect would form until it had moved the Fermi level.", "At a charge of −3 the defect can capture a hole from the valence-band top, which frees 3.18 eV. Its luminescence isn't settled, since its levels aren't, so these numbers are only for information. The atoms then move, by 1.5 amu^½ Å in mass-weighted distance, and give 0.72 eV to phonons, so the emission peaks at 2.45 eV. Of that relaxation, 0.34 eV is the correction for the cell's size, mostly for the ions' polarisation beyond it. The motion and its forces are only those within the cell. By the forces that set off that motion, the phonons' mean energy is 62 meV, and so the Huang–Rhys factor is 12. That makes the band 0.50 eV wide at half its height in the cold, and 0.55 eV at 300 K. The two states' parabolas cross 2.1 eV up, which is the classical barrier to capture without light. Any error in HSE06's gap passes into these energies.", "At a charge of +3, +1, 0, −1 and −2 at least one starting structure didn't settle, or rearranged the whole cell, and is left out. At a charge of −3 or above, the vacancy's holes can bond the anions around it in many ways. So further starting structures brought those anions together, or moved one towards the empty site. The most promising new structures, if any, were also relaxed in r²SCAN, and count where it finds them clearly lower. A still lower one isn't ruled out. At a charge of −5 the correction for the cell's size is 4.6 eV. It takes the charge as a point, and hasn't been tested here at so high a charge, so what rests on that state is less sure than usual."], "on_the_method": {"known_error": "This sort of defect wasn't checked systematically, but donors' levels deeper than 0.1 eV were 0.4 eV from measured ones on average, and anion vacancies' 0.6 eV; formation energies were 0.5 eV off for Schottky and Frenkel pairs, nearly all in halides, and a like calculation of neutral oxygen vacancies was 0.8 eV off."}}, "run_times": {"this_property": ["Our DFT code, HSE06 single point with band energies (30 atoms, 36 k-points, bands at 3 k-points): 1.7 min on 16 vCPUs (AMD EPYC).", "Our DFT code, r²SCAN single point with band energies (30 atoms, 72 k-points, bands at 4 k-points): 19 s on 4 vCPUs (Intel Xeon 6975P-C).", "Our DFT code, r²SCAN DFPT Γ-point phonons, permittivity and Born charges with their ground state (30 atoms, 36 k-points, further k-points of its own for the field's response): 61 s on 16 vCPUs (AMD EPYC).", "pydefect, finite-size charge corrections, 78 runs: 2 to 4 s each on 4 vCPUs, summing to 3.5 min.", "Its runs, timed or not, include those on the perfect crystal, and any on an element, but not those behind its hull of competing phases."]}}